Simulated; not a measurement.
{"formula": "ZnRhTeO6", "space_group": "P-31c", "property": "relaxed structure and formation energy", "method": {"name": "r²SCAN", "program": "dft", "known_error": "On oxides and halides in our tests, it missed measured formation enthalpies by 0.07 eV per atom and volumes by 1% on average. Its competing phases and elements may have used any of our builds. Put on one zero, their energies agreed within 0.13 meV per atom in nine of ten, but about one magnetic run in fifty ended in another state."}, "notes": ["A learned potential took the relaxation's first steps, and DFT finished it. No distortion of lower symmetry was looked for, except any that an order of spins or orbitals brings, so the crystal may be unstable against one.", "The values with spin–orbit coupling rest on a further run, with no atom moved and the spins started along c. All the others leave it out.", "The hull is built from a list of measured and predicted phases of these elements, in the same method. Most of those were relaxed by a learned potential and then loosely by DFT, which in a few left the potential's cell as it was.", "In our tests the cohesive energies of 22 transition metals missed by 0.4 eV per atom on average, and a compound carries its elements' errors in proportion.", "The states at the Fermi level are averaged over about 0.1 eV.", "The formation energy is relative to hcp Zn, fcc Rh, trigonal Te and O₂ molecules.", "Our list of phases has no other structure of this formula, so none was compared.", "Without a U, r²SCAN can turn an insulating oxide or halide with moments into a metal.", "The magnetic orders were compared without spin–orbit coupling, which is strong on Rh, and can change which is lowest.", "r²SCAN can give a metal moments that are too large, or that the real one lacks, and can choose the wrong order."], "structure": {"cell": {"a": 5.108, "c": 8.853}, "sites": [["Zn", "2b", 0, 0, 0], ["Rh", "2c", "1/3", "2/3", 0.25], ["Te", "2d", "2/3", "1/3", 0.25], ["O", "12i", 0.006, 0.3525, 0.6319]], "relaxed_in": "r²SCAN", "before_relaxation": {"source": "a calculated one from the Alexandria database", "space_group": "P-31c", "cell": {"a": 5.186, "c": 9.012}, "sites": [["Zn", "2b", 0, 0, 0], ["Rh", "2c", "1/3", "2/3", 0.25], ["Te", "2d", "2/3", "1/3", 0.25], ["O", "12i", 0.005, 0.3537, 0.6317]]}}, "values": {"formation_energy_eV_per_atom": -1.095, "energy_above_hull_meV_per_atom": 60, "cohesive_energy_eV_per_atom": 4.01, "band_gap_eV": 0.0, "states_at_fermi_level_per_eV_per_atom": 0.38, "unenhanced_sommerfeld_coefficient_mJ_per_K2_per_mol_of_atoms": 0.9, "density_g_per_cm3": 6.51, "volume_Å3_per_atom": 11.11, "magnetic_order": "ferromagnetic", "kind_of_order_is_decided_in_this_method": true, "net_moment_μB_per_formula_unit": 1.0, "formation_energy_with_spin_orbit_eV_per_atom": -1.089, "band_gap_with_spin_orbit_eV": 0.0, "states_at_fermi_level_with_spin_orbit_per_eV_per_atom": 0.4, "dimensions_of_bonding": 3, "is_polar": false, "nearest_neighbours_Å": {"Te–O": 1.94, "Rh–O": 1.98, "Zn–O": 2.13}, "neighbours": {"Zn": "6 O at 2.13 Å [ZnO₆ octahedron]", "Rh": "6 O at 1.98 Å [RhO₆ octahedron, angles 82 to 95°]", "Te": "6 O at 1.94 Å [TeO₆ octahedron, angles 84 to 94°]", "O": "1 Te at 1.94 Å, 1 Rh at 1.98 Å and 1 Zn at 2.13 Å"}, "shortest_distances_of_other_pairs_Å": {"Zn–Rh": 3.69}, "lowest_mixture_of_other_formulas": [{"formula": "ZnTeO4", "space_group": "Pbcn", "share_of_atoms": 0.667, "formation_energy_eV_per_atom": -1.255, "structure_is_by_analogy": true}, {"formula": "RhO2", "space_group": "P4_2/mnm", "share_of_atoms": 0.333, "formation_energy_eV_per_atom": -0.956, "structure_is_from": "the Materials Project"}], "energy_above_that_mixture_meV_per_atom": 60}, "notes_on_the_results": {"notes": ["Through its 6 O, Zn shares corners with 6 Rh and 6 Te. Through its 6 O, Rh shares edges with 3 Te, and corners with 6 Zn. Through its 6 O, Te shares edges with 3 Rh, and corners with 6 Zn."]}, "run_times": {"relaxation_and_ground_state": ["The learned potential PET-MAD, first guess at the structure, which DFT may not use (18 atoms): 13 s on 4 vCPUs (AMD EPYC).", "r²SCAN single point, 3 runs (18 atoms): from 13 s (196 k-points, light settings) to 19 s (144 k-points, spin-polarised, light settings) on 4 vCPUs (AMD EPYC), summing to 50 s.", "r²SCAN single point, 18 runs (spin-polarised): from 8 s (18 atoms, 144 k-points, light settings) to 79 s (36 atoms, 240 k-points) on 16 vCPUs (AMD EPYC), summing to 7.4 min.", "r²SCAN relaxation, 3 runs (18 atoms, spin-polarised): from 21 s (320 k-points, 6 steps) to 65 s (180 k-points, 10 steps) on 16 vCPUs (AMD EPYC), summing to 2.0 min.", "r²SCAN single point with band energies, 3 runs (18 atoms, 432 k-points, spin-polarised): from 30 s (bands at 45 k-points) to 64 s (bands at 294 k-points) on 16 vCPUs (AMD EPYC), summing to 2.1 min.", "r²SCAN single point with density of states (18 atoms, 108 k-points, 864-point k-mesh for the density of states, spin-polarised): 25 s on 16 vCPUs (AMD EPYC).", "r²SCAN+SOC single point with density of states (18 atoms, 108 k-points, 864-point k-mesh for the density of states): 6.1 min on 16 vCPUs (AMD EPYC).", "Together these used 4.9 vCPU-hours."]}}